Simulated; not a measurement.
{"formula": "ZnAs", "space_group": "Pbca", "property": "orbital make-up of the electronic states", "method": {"name": "r²SCAN, with Löwdin's projections of the states", "program": "our DFT code", "known_error": "In our tests on 61 crystals, our DFT code and VASP agreed within 0.05 eV on a centre and 1 point on a share nine times in ten, but another choice of orbitals often changes a share by 10 to 60% of itself, and typically moves a centre by 0.1 eV, or by 0.3 for an early metal's d and 0.7 for a metal's p."}, "notes": ["Our DFT code projects the states on free atoms' orbitals, made orthogonal by Löwdin's method, and our own script averages over energy, so counts and shares are approximate.", "A shell's centre is the mean energy of the middle 80% of its filled states, over all its element's atoms, and its marks are the means around their 10% and 90% points. Its count includes its share of the bonds, so a formally empty shell has one too.", "In our tests against measurement (in arXiv:1505.05245 and arXiv:2007.11150), r²SCAN put the d states of Zn and Cd 1.6 to 3.2 eV too high.", "Energies are from the valence-band top, and states are counted down to −17 eV. A shell may have gaps between its marks, so its centre is a mean and needn't be a level. Weight in a distant band can pull a mark far out, and the centre too.", "The shares of the highest filled and the lowest empty state are means over any states that are degenerate with them. Those within 0.3 eV can differ, since a flatter band nearby can outweigh that state."], "caution": "Some of these results are doubtful; see the notes after them.", "values": {"filled_shells": {"Zn 3d": {"electrons_per_atom": 10.0, "centre_eV": -7.51, "lower_mark_eV": -7.8, "upper_mark_eV": -7.1}, "As 4s": {"electrons_per_atom": 1.8, "centre_eV": -11.2, "lower_mark_eV": -13.1, "upper_mark_eV": -5.6}, "As 4p": {"electrons_per_atom": 4.1, "centre_eV": -3.33, "lower_mark_eV": -7.3, "upper_mark_eV": -1.1}}, "shares_within_0.3_eV_of_the_valence_band_top_percent": {"As 4p": 84, "Zn 3d": 4, "As 4s": 1, "the rest": 10}, "shares_within_0.3_eV_of_the_conduction_band_bottom_percent": {"As 4p": 33, "As 4s": 19, "Zn 3d": 1, "the rest": 48}, "shares_of_the_highest_filled_state_percent": {"As 4p": 88, "Zn 3d": 4, "the rest": 8}, "shares_of_the_lowest_empty_state_percent": {"As 4p": 28, "As 4s": 20, "Zn 3d": 1, "the rest": 51}}, "structure": {"cell": {"a": 5.676, "b": 7.24, "c": 7.563}, "sites": [["Zn", "8c", 0.0361, 0.1149, 0.1333], ["As", "8c", 0.1367, 0.5738, 0.8991]], "relaxed_in": "r²SCAN", "starting_structure": "a measured one from the Crystallography Open Database"}, "ground_state": {"method": "r²SCAN", "program": "our DFT code", "energy_above_hull_meV_per_atom": 23, "magnetic_order": "none"}, "notes_on_the_results": {"notes": ["The rest of the states lies in shells that aren't named, such as most elements' outer s, or in no orbital, as between the atoms. At the conduction-band bottom it is so large that the named shells are a poor description. Most metals' empty p shells aren't projected on, so their neighbours' counts and shares take in part of that weight.", "The remaining notes are on the crystal's structure and ground state.", "At its size, the gap in r²SCAN is typically 20 to 40% too narrow, by our tests, and can be under half the real one."]}, "run_times": {"this_property": ["Our DFT code, r²SCAN single point with density of states (16 atoms, 80 k-points, 640-point k-mesh for the density of states): 29 s on 16 vCPUs (AMD EPYC)."]}}